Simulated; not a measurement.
{"title": "Co-reactant's ligand exchange, on α-cristobalite SiO₂(101) with 4.9 single silanols per nm²: first SiH₃(NiPr₂) binds at O–H and loses NiPr₂ as HNiPr₂; and in this step N₂H₄ replaces the grafted group's H with NHNH₂, releasing H₂", "sort": "co-reactant's ligand exchange", "process": "Steps of this sort occur in a co-reactant's half-cycle of atomic layer deposition. These molecules and this surface are one of many combinations that were calculated for comparison, and need not be a working process.", "equation": "O–SiH₃* + N₂H₄ → O–SiH₂(NHNH₂)* + H₂", "notation": "A star marks what is bound to the surface. The atoms before a grafted atom count the surface's hydrogens that its ligands have taken, and it may be bonded to more. NiPr₂ is diisopropylamido.", "surface": "α-cristobalite SiO₂(101) with 4.9 single silanols per nm², carrying the product of O–H* + SiH₃(NiPr₂) → O–SiH₃* + HNiPr₂. Its Si atom is bonded to one O of the face's own", "molecules": ["SiH₃(NiPr₂), (diisopropylamino)silane (DIPAS)", "N₂H₄, hydrazine", "H₂, hydrogen"], "series": [{"series": "on several surfaces: first SiH₃(NiPr₂) binds at X–H and loses NiPr₂ as HNiPr₂; and in this step N₂H₄ replaces the grafted group's H with NHNH₂, releasing H₂", "what_changes": "the surface", "here": "α-cristobalite SiO₂(101) with 4.9 single silanols per nm²"}, {"series": "on α-cristobalite SiO₂(101) with 4.9 single silanols per nm²: first SiH₃(NiPr₂) binds at O–H and loses NiPr₂ as HNiPr₂; and in this step HY replaces the grafted group's H with Y, releasing H₂", "what_changes": "the molecule HY", "here": "N₂H₄"}], "method": {"slab": "The slab was cut from the bulk crystal, with two sheets of tetrahedra. Its lowest layers are held at the bulk's places, and their cut bonds are capped with H. Its top was annealed with the learned potential PET-MAD-S 1.6, and r²SCAN+rVV10 then chose among several forms. The cell has r²SCAN+rVV10's own lattice constants. For this record DFT relaxed all but the 40 held atoms of the slab's 115 (Si₃₃H₁₈O₆₄), in a periodic cell of 12.86 by 12.86 Å at 99° (1.63 nm²) that is 25 Å high.", "dft": "Plane-wave PAW DFT in our DFT code, with a cutoff of 540 eV (around which the plane waves fade out), the Γ point alone, Gaussian smearing of 0.01 eV and a dipole correction. Each gas is one molecule in a box, at the same cutoff. Structures were converged on r²SCAN+rVV10's own forces, to 0.03 eV/Å unless a doubt says otherwise, by our optimiser, in which a learned potential only chooses the next point. Each energy is then a single point with a search for lower electronic states, magnetic ones included. The values in HSE06-D3(BJ), rev-vdW-DF2, RPBE and ωB97M-V are such single points on r²SCAN+rVV10's structures, and not those methods' own minima or saddles. RPBE has no dispersion term, so can put a state that dispersion binds, as it does a large adsorbed molecule, far too high.", "search": "Paths were searched with the potential PET-MAD (PET-MAD-S 1.6, learned from r²SCAN without spin), with D3(BJ) added. From 8 choices of reacting atoms it relaxed 211 poses with the bonds half made, tried to climb from 32 of them to saddles, and drove the bonds from 20 other starts, and found 52 paths, repeats included. The choices were of these sorts: at the grafted Si, with the molecule's hydrogen going straight to the H; at the grafted Si, with the molecule's proton passed on by an OH bonded to one Si. A second learned potential made 175 further searches for saddles and relaxed 200 poses of the adsorbed gas. The path that is given began as the second potential's proposal. 10 of the lowest paths were then tried in DFT. The record gives one that runs downhill from the gas if there is one, and otherwise the lowest, preferring those without side reactions. Each saddle has a negative curvature in DFT, and was followed down on both sides. A lower path, or another reaction altogether, may exist. Any barrier between the gas and the path's start wasn't searched for in DFT.", "clusters": "A value “on a cluster” is the slab's in ωB97M-V, plus the named method's less ωB97M-V's on H12N2O2Si2, which is cut from each structure around the reacting atoms, with H on its 4 cut bonds. A gas is its own cluster. Those runs are our DFT code's, all-electron and scalar-relativistic, with the functionals in x2c-TZVPPall with added diffuse functions, and with no counterpoise correction. CCSD(T) is on restricted Hartree–Fock orbitals, with a frozen core and frozen natural orbitals, in x2c-TZVPPall, and MP2 adds the step to x2c-QZVPPall with diffuse functions, without extrapolating. Whatever the cluster leaves out, such as most of a molecule's binding by dispersion, stays the hybrid's. As a test of the cut, the change from r²SCAN+rVV10 to ωB97M-V in the barrier differs by 0.14 eV between cluster and slab, or 10% of that value.", "zero_point_terms": "They are harmonic, from the vibrations of 14 atoms at and around the reacting bonds, with all the others held. Each is for r²SCAN+rVV10's own states, and needn't suit a method whose value is between others.", "warnings": "The optimiser's points go through the program's interface for dynamics, which can warn of a trajectory's energy whenever the search jumps to an unrelated structure. A real change of electronic state at a given structure shows against its single point, and is then listed as a doubt."}, "known_errors": ["This sort of step missed our check against measurements. Against 4 measured apparent activation energies, of silanes with silica's OH and of water with Al–CH₃, with zero-point terms added, r²SCAN+rVV10 was off by 0.27 eV on average (31% of their mean size), and too low in 2. On the same structures the error was 0.26 eV (30%) in HSE06-D3(BJ), 0.28 eV (33%) in rev-vdW-DF2, 0.48 eV (56%) in RPBE. Of 5 differences over 0.3 eV between those cases, r²SCAN+rVV10 had the right sign in 3, and was off by 0.45 eV (55%) on average. One reference was measured in supercritical CO₂, and one is our slope through two measured rates. No barrier of a metal precursor, or on a nitride, was checked. As a rough test of energies, one molecule's ligand exchanges in r²SCAN+rVV10 released this share of a whole cycle's measured heat, which includes the film's condensation: 72% for Al₂O₃.", "In 97 random steps of this kind, searched with one potential, a second search with twice the tries found a path more than 0.1 eV lower, or one with no barrier, in 16, where barriers averaged 0.9 eV. Three slower ones hadn't ended, and neither search can find a mechanism that wasn't among its routes.", "On our structures, mostly of non-metals, VASP's single points repeated 133 of r²SCAN+rVV10's barriers to 0.008 eV on average (1% of their mean size), and 159 reaction energies to 0.012 eV (1%). A finer k-mesh moved such values by under 0.01 eV on average (under 1%), and by 0.17 eV at most.", "Energies are electronic ones, extrapolated to no smearing, with no zero-point, thermal or entropy terms and no spin–orbit coupling. They hold for this slab and coverage, and the slab's size wasn't varied for this case."], "doubts": ["Some of these results are doubtful; see the notes after them."], "reacting_bonds": {"site_and_mechanism": "at the grafted Si, with the molecule's proton passed on by an OH bonded to one Si", "bonds_to_form": ["Si112–N116", "H118–O106", "H109–H115"], "bonds_to_break": ["N116–H118", "O106–H109", "Si112–H115"]}, "outcome": "One saddle was found on the path.", "values": [{"quantity": "barrier", "definition": "The energy of the saddle less that of the adsorbed complex. The path itself starts 0.65 eV above the latter, and no barrier between those two was calculated.", "eV": {"r²SCAN+rVV10": 1.37, "CCSD(T) on a cluster": 1.61, "HSE06-D3(BJ)": 1.46, "rev-vdW-DF2": 1.39, "RPBE": 1.56, "ωB97M-V": 1.54}, "agreement": "The slab's 4 methods with dispersion span 0.17 eV, or 12% of r²SCAN+rVV10's value.", "zero_point_term_to_add_eV": {"r²SCAN+rVV10": -0.13}}, {"quantity": "saddle's energy from the gas", "definition": "The energy of the saddle less that of the reactants apart. It's negative where the saddle lies below the gas's level.", "eV": {"r²SCAN+rVV10": 0.4, "CCSD(T) on a cluster": 0.75, "HSE06-D3(BJ)": 0.51, "rev-vdW-DF2": 0.46, "RPBE": 1.1, "ωB97M-V": 0.69}, "agreement": "The slab's 4 methods with dispersion agree on the sign, and span 0.29 eV, or 72% of r²SCAN+rVV10's value. RPBE, without dispersion, has the same sign as r²SCAN+rVV10.", "zero_point_term_to_add_eV": {"r²SCAN+rVV10": -0.02}}, {"quantity": "reverse barrier", "definition": "The energy of the saddle less that of the path's end.", "eV": {"r²SCAN+rVV10": 1.39, "CCSD(T) on a cluster": 1.66, "HSE06-D3(BJ)": 1.41, "rev-vdW-DF2": 1.42, "RPBE": 1.6, "ωB97M-V": 1.58}, "agreement": "The slab's 4 methods with dispersion span 0.19 eV, or 14% of r²SCAN+rVV10's value.", "zero_point_term_to_add_eV": {"r²SCAN+rVV10": 0.07}}, {"quantity": "adsorption energy", "definition": "The energy of the adsorbed complex less that of the reactants apart. It's negative where the gas binds, before it reacts. Only places near the reacting sites were searched.", "eV": {"r²SCAN+rVV10": -0.97, "CCSD(T) on a cluster": -0.86, "HSE06-D3(BJ)": -0.95, "rev-vdW-DF2": -0.92, "RPBE": -0.45, "ωB97M-V": -0.86}, "agreement": "The slab's 4 methods with dispersion agree on the sign, and span 0.11 eV, or 11% of r²SCAN+rVV10's value. RPBE, without dispersion, has the same sign as r²SCAN+rVV10.", "zero_point_term_to_add_eV": {"r²SCAN+rVV10": 0.1}}, {"quantity": "reaction energy", "definition": "The energy of the products apart less that of the reactants apart. It's negative where the step releases energy. The surface after was relaxed from this path's end, and may not be in its lowest form.", "eV": {"r²SCAN+rVV10": -0.92, "CCSD(T) on a cluster": -0.84, "HSE06-D3(BJ)": -0.81, "rev-vdW-DF2": -0.89, "RPBE": -0.51, "ωB97M-V": -0.82}, "agreement": "The slab's 4 methods with dispersion agree on the sign, and span 0.11 eV, or 12% of r²SCAN+rVV10's value. RPBE, without dispersion, has the same sign as r²SCAN+rVV10.", "zero_point_term_to_add_eV": {"r²SCAN+rVV10": -0.17}}, {"quantity": "reaction energy to the lowest product found", "definition": "The same equation's energy, to the lowest product of a separate search over sites and conformers, which a learned potential proposed and DFT relaxed. No path to that product was calculated. This case's series take this value. Its route or site, before it relaxed: at the grafted Si, with the molecule's hydrogen going straight to the H. In it Si112 is bonded to H115, H114, O98 and N116; N116 is bonded to H119, N117 and Si112.", "eV": {"r²SCAN+rVV10": -1.08, "HSE06-D3(BJ)": -0.98, "rev-vdW-DF2": -1.05, "RPBE": -0.64, "ωB97M-V": -0.99}, "agreement": "The slab's 4 methods with dispersion agree on the sign, and span 0.10 eV, or 9% of r²SCAN+rVV10's value. RPBE, without dispersion, has the same sign as r²SCAN+rVV10."}, {"quantity": "reaction energy before anything leaves", "definition": "The energy of the path's end less that of the reactants apart.", "eV": {"r²SCAN+rVV10": -0.98, "CCSD(T) on a cluster": -0.91, "HSE06-D3(BJ)": -0.9, "rev-vdW-DF2": -0.95, "RPBE": -0.5, "ωB97M-V": -0.89}, "agreement": "The slab's 4 methods with dispersion agree on the sign, and span 0.09 eV, or 9% of r²SCAN+rVV10's value. RPBE, without dispersion, has the same sign as r²SCAN+rVV10.", "zero_point_term_to_add_eV": {"r²SCAN+rVV10": -0.1}}, {"quantity": "desorption energy of what leaves", "definition": "The energy of the products apart less that of the path's end. It includes the surface's relaxation afterwards, and no barrier to it was searched for.", "eV": {"r²SCAN+rVV10": 0.06, "CCSD(T) on a cluster": 0.07, "HSE06-D3(BJ)": 0.09, "rev-vdW-DF2": 0.06, "RPBE": -0.01, "ωB97M-V": 0.07}, "agreement": "The slab's 4 methods with dispersion agree on the sign, and span 0.03 eV.", "zero_point_term_to_add_eV": {"r²SCAN+rVV10": -0.07}}], "rate_constants": {"about": "log₁₀ of rates in s⁻¹ over one saddle at one site, by harmonic transition-state theory. Each takes its method's energies, and r²SCAN+rVV10's quantum vibrations of the atoms that the zero-point terms cover, with those under 50 cm⁻¹ raised to that. The spread is that of the methods with dispersion. It isn't the whole error, since tunnelling, other paths, anharmonic motion and the other atoms' entropy are left out. None is given where a barrier is too low for the theory, or from a molecule that the method binds by under 3kT. They haven't been checked against measurements, and aren't rates of growth or etching.", "tables": [{"of": "From the gas over the saddle. It's for a free site and an ideal gas at 1 Torr, and holds while adsorbed molecules mostly desorb again. None is given where they would mostly fill the site.", "rates": [{"celsius": 100, "log10_per_second": {"r²SCAN+rVV10": null, "CCSD(T) on a cluster": -9.4, "HSE06-D3(BJ)": -6.2, "rev-vdW-DF2": -5.6, "RPBE": -14.2, "ωB97M-V": -8.5}}, {"celsius": 200, "log10_per_second": {"r²SCAN+rVV10": -3.7, "CCSD(T) on a cluster": -7.4, "HSE06-D3(BJ)": -4.9, "rev-vdW-DF2": -4.4, "RPBE": -11.2, "ωB97M-V": -6.7}, "spread_in_decades": 3.7}, {"celsius": 300, "log10_per_second": {"r²SCAN+rVV10": -3.1, "CCSD(T) on a cluster": -6.1, "HSE06-D3(BJ)": -4.0, "rev-vdW-DF2": -3.6, "RPBE": -9.2, "ωB97M-V": -5.6}, "spread_in_decades": 3.0}, {"celsius": 400, "log10_per_second": {"r²SCAN+rVV10": -2.6, "CCSD(T) on a cluster": -5.2, "HSE06-D3(BJ)": -3.4, "rev-vdW-DF2": -3.0, "RPBE": -7.8, "ωB97M-V": -4.7}, "spread_in_decades": 2.6}]}, {"of": "From the adsorbed complex over the saddle. The molecule can desorb instead, so this doesn't rank gases by how readily they react.", "rates": [{"celsius": 100, "log10_per_second": {"r²SCAN+rVV10": -4.9, "CCSD(T) on a cluster": -8.1, "HSE06-D3(BJ)": -6.1, "rev-vdW-DF2": -5.1, "RPBE": -7.4, "ωB97M-V": -7.2}, "spread_in_decades": 3.2}, {"celsius": 200, "log10_per_second": {"r²SCAN+rVV10": -1.4, "CCSD(T) on a cluster": -3.9, "HSE06-D3(BJ)": -2.3, "rev-vdW-DF2": -1.6, "RPBE": -3.4, "ωB97M-V": -3.2}, "spread_in_decades": 2.5}, {"celsius": 300, "log10_per_second": {"r²SCAN+rVV10": 0.9, "CCSD(T) on a cluster": -1.2, "HSE06-D3(BJ)": 0.1, "rev-vdW-DF2": 0.7, "RPBE": -0.8, "ωB97M-V": -0.6}, "spread_in_decades": 2.1}, {"celsius": 400, "log10_per_second": {"r²SCAN+rVV10": 2.4, "CCSD(T) on a cluster": 0.7, "HSE06-D3(BJ)": 1.8, "rev-vdW-DF2": 2.3, "RPBE": 1.1, "ωB97M-V": 1.2}, "spread_in_decades": 1.7}]}]}, "states": {"about": "All of these are r²SCAN+rVV10's, unless a key names another method. An atom's number is its place in the cell, and a bonded neighbour is any atom within about 1.3 times the sum of the covalent radii, which at a saddle can be a mere contact. Energies count from the surface before the step, with any arriving gas far away. An imaginary wavenumber is from DFT's curvature along a direction that the optimiser's model gave, so its size is a lower limit. Stiff vibrations are the harmonic ones above 1300 cm⁻¹, of the atoms around the reacting bonds alone. A slab's gap and edges are those of the whole thin slab at its k-points, surface states and underside included, so they aren't the material's own. Where a molecule has no bound empty level, its LUMO is a state of its box. The dipole is the whole cell's, and is positive where its positive end is on top.", "in_order": [{"state": "the surface before the step", "is": "a minimum", "lengths_Å": {"H109–H115": 3.6, "O106–H109": 0.96, "Si112–H115": 1.48}, "stiff_vibrations_per_cm": [2198, 2235, 2249, 3797], "bonded_neighbours_Å": {"O106": "H109 0.96, Si82 1.63", "H109": "O106 0.96", "Si112": "H114 1.48, H115 1.48, H113 1.49, O98 1.63", "H115": "Si112 1.48"}, "bader_charges_e": {"O106": -1.45, "H109": 0.61, "Si112": 2.96, "H115": -0.7}, "gap_eV": {"r²SCAN+rVV10": 6.61, "HSE06-D3(BJ)": 7.53}, "band_edges_from_the_vacuum_eV": {"r²SCAN+rVV10": {"highest_filled": -8.12, "lowest_empty": -1.51}, "HSE06-D3(BJ)": {"highest_filled": -8.85, "lowest_empty": -1.31}}, "dipole_e_Å": 0.01}, {"state": "the arriving gas", "is": "a molecule of N₂H₄", "lengths_Å": {"N116–H118": 1.02}, "stiff_vibrations_per_cm": [1304, 1337, 1673, 1687, 3441, 3454, 3547, 3553], "bonded_neighbours_Å": {"N116": "H119 1.01, H118 1.02, N117 1.43", "H118": "N116 1.02"}, "bader_charges_e": {"N116": -0.69, "H118": 0.33}, "homo_lumo_gap_eV": {"r²SCAN+rVV10": 5.77, "HSE06-D3(BJ)": 6.32}}, {"state": "the adsorbed complex", "is": "a minimum off the path, the lowest that was found with the gas whole, which may lie at another site", "energy_eV": -0.97, "lengths_Å": {"N116–H118": 1.02, "N116–H103": 1.7, "N117–H111": 1.75}, "bonded_neighbours_Å": {"H103": "O99 1.00", "H111": "O108 0.99", "N116": "H119 1.01, H118 1.02, N117 1.43", "N117": "H121 1.01, H120 1.01, N116 1.43", "H118": "N116 1.02"}, "bader_charges_e": {"H103": 0.64, "H111": 0.64, "N116": -0.72, "N117": -0.72, "H118": 0.37, "sum over the atoms from the gas": 0.12}, "gap_eV": {"r²SCAN+rVV10": 6.14, "HSE06-D3(BJ)": 7.02}, "dipole_e_Å": 0.59}, {"state": "the path's start", "is": "a minimum", "energy_eV": -0.32, "lengths_Å": {"Si112–N116": 2.23, "H118–O106": 2.19, "H109–H115": 1.88, "N116–H118": 1.02, "O106–H109": 0.97, "Si112–H115": 1.5}}, {"state": "the saddle", "is": "a saddle", "energy_eV": 0.4, "lengths_Å": {"Si112–N116": 1.86, "H118–O106": 1.72, "H109–H115": 1.04, "N116–H118": 1.05, "O106–H109": 1.18, "Si112–H115": 2.05}, "angles_deg": {"H118–N116–Si112": 110, "H115–Si112–N116": 79, "N116–H118–O106": 146, "H109–O106–H118": 76, "O106–H109–H115": 167, "Si112–H115–H109": 116}, "imaginary_wavenumber_per_cm": 733, "bonded_neighbours_Å": {"O106": "H109 1.18, Si82 1.59", "H109": "O106 1.18", "Si112": "H114 1.47, H113 1.49, O98 1.62, N116 1.86", "H115": "none", "N116": "H119 1.03, H118 1.05, N117 1.45, Si112 1.86", "H118": "N116 1.05"}, "bader_charges_e": {"O106": -1.5, "H109": 0.46, "Si112": 3.01, "H115": -0.51, "N116": -1.07, "H118": 0.5}, "gap_eV": {"r²SCAN+rVV10": 4.93, "HSE06-D3(BJ)": 5.65}, "dipole_e_Å": 0.26}, {"state": "the path's end", "is": "a minimum", "energy_eV": -0.98, "lengths_Å": {"Si112–N116": 1.74, "H118–O106": 1.0, "H109–H115": 0.75, "N116–H118": 1.7, "O106–H109": 2.56, "Si112–H115": 5.62}, "bonded_neighbours_Å": {"O106": "H118 1.00, Si82 1.61", "H109": "H115 0.75", "Si112": "H114 1.48, H113 1.48, O98 1.62, N116 1.74", "H115": "H109 0.75", "N116": "H119 1.02, N117 1.44, Si112 1.74", "H118": "O106 1.00"}, "bader_charges_e": {"O106": -1.51, "H109": 0.02, "Si112": 3.06, "H115": -0.02, "N116": -1.18, "H118": 0.63}, "gap_eV": {"r²SCAN+rVV10": 5.48, "HSE06-D3(BJ)": 6.47}, "dipole_e_Å": 0.22}, {"state": "the surface after the step", "is": "a minimum", "lengths_Å": {"Si112–N116": 1.74, "H118–O106": 1.0, "N116–H118": 1.7}, "bonded_neighbours_Å": {"O106": "H118 1.00, Si82 1.61", "Si112": "H114 1.48, H113 1.48, O98 1.62, N116 1.74", "N116": "H119 1.02, N117 1.44, Si112 1.74", "H118": "O106 1.00"}, "bader_charges_e": {"O106": -1.51, "Si112": 3.06, "N116": -1.18, "H118": 0.63}, "gap_eV": {"r²SCAN+rVV10": 5.42, "HSE06-D3(BJ)": 6.39}, "band_edges_from_the_vacuum_eV": {"r²SCAN+rVV10": {"highest_filled": -6.69, "lowest_empty": -1.27}, "HSE06-D3(BJ)": {"highest_filled": -7.48, "lowest_empty": -1.09}}, "dipole_e_Å": 0.19}, {"state": "the leaving gas", "is": "a molecule of H₂", "lengths_Å": {"H109–H115": 0.74}, "stiff_vibrations_per_cm": [4427], "bonded_neighbours_Å": {"H109": "H115 0.74", "H115": "H109 0.74"}, "bader_charges_e": {"H109": 0.0, "H115": 0.0}, "homo_lumo_gap_eV": {"r²SCAN+rVV10": 10.91, "HSE06-D3(BJ)": 11.48}}]}, "structures": {"about": "Positions in Å of the reacting groups and the atoms that hold them, with the vacuum along +z. The slab is periodic in its plane, so two bonded atoms may be printed a cell apart. The minima and saddles are r²SCAN+rVV10's.", "the path's start": "Si82 3.47 2.86 12.82; O98 3.12 -1.75 13.98; O106 3.25 2.36 14.35; H109 2.50 1.76 14.48; Si112 3.42 -0.72 15.28; H113 4.69 -0.11 14.83; H114 3.47 -1.68 16.41; H115 2.14 0.07 15.23; N116 3.80 0.82 16.84; N117 2.73 1.06 17.76; H118 4.02 1.64 16.27; H119 4.62 0.56 17.38; H120 1.87 0.82 17.26; H121 2.67 2.05 17.98", "the saddle": "Si82 3.42 2.77 12.84; O98 3.13 -1.45 13.80; O106 3.34 2.12 14.29; H109 2.64 1.24 14.66; Si112 3.43 -1.22 15.37; H113 4.41 -2.30 15.69; H114 2.41 -1.34 16.42; H115 2.21 0.40 15.10; N116 4.64 0.19 15.57; N117 4.50 0.74 16.91; H118 4.45 0.93 14.86; H119 5.58 -0.20 15.45; H120 3.55 1.12 16.93; H121 5.12 1.54 16.95", "the path's end": "Si82 3.37 2.79 12.80; O98 3.29 -1.53 13.86; O106 3.00 2.16 14.24; H109 1.60 3.70 15.73; Si112 3.21 -1.06 15.41; H113 3.53 -2.19 16.31; H114 1.88 -0.50 15.72; H115 1.19 4.13 16.17; N116 4.37 0.24 15.55; N117 4.39 0.66 16.93; H118 3.59 1.47 14.68; H119 5.30 0.06 15.16; H120 4.56 1.66 16.96; H121 5.15 0.20 17.42"}, "notes_on_the_results": {"doubts": ["The path's start lies 0.65 eV above the adsorbed complex. No path up to it was converged, so a higher saddle may lie there. Or a much easier way may start from that complex."]}, "run_times": ["search for the lowest product with the learned potential PET-MAD and D3(BJ), 2 runs (121 to 137 atoms): 413 to 696 s each on 16 vCPUs (AMD EPYC, Intel Xeon).", "first guesses at the step's saddles with the learned potential PET-MAD and D3(BJ), 2 runs (121 to 137 atoms): 339 to 370 s each on 16 vCPUs (Intel Xeon).", "relaxations with a learned potential, and not DFT, 3 runs (115 to 121 atoms): 22 to 38 s each on one shared H100.", "checks of the proposed structures with the learned potential PET-MAD and D3(BJ), 3 runs (121 to 137 atoms): 30 to 220 s each on 8 vCPUs (Intel Xeon).", "r²SCAN+rVV10 relaxation in our DFT code, with the learned potential PET-MAD choosing the steps, 16 runs (112 to 121 atoms): 25 to 92 s each on 16 vCPUs (AMD EPYC, Intel Xeon).", "r²SCAN+rVV10 single point in our DFT code, with a search for lower electronic states, 19 runs (112 to 121 atoms): 39 to 239 s each on 16 vCPUs (AMD EPYC, Intel Xeon).", "r²SCAN+rVV10 relaxation of a molecule in our DFT code, with the learned potential PET-MAD choosing the steps, 3 runs (2 to 25 atoms): 19 to 45 s each on 8 vCPUs (AMD EPYC, Intel Xeon).", "r²SCAN+rVV10 single point of a molecule in our DFT code, with a search for lower electronic states, 3 runs (2 to 25 atoms): 15 to 61 s each on 8 vCPUs (AMD EPYC, Intel Xeon).", "search for the step's paths with the learned potential PET-MAD and D3(BJ) (121 atoms): 4,270 s on 16 vCPUs (AMD EPYC).", "searches for saddles and their ends with a learned potential, and not DFT, 3 runs (121 atoms): 50 to 204 s each on one shared H100.", "turning groups about their bonds, with no energies: 2 s on 4 vCPUs (Intel Xeon).", "r²SCAN+rVV10 search for saddles and their ends in our DFT code, with the learned potential PET-MAD choosing the steps (121 atoms): 1,869 s on 16 vCPUs (AMD EPYC).", "rev-vdW-DF2 single point in our DFT code, with a search for lower electronic states, 2 runs (115 to 119 atoms): 32 to 50 s each on 16 vCPUs (AMD EPYC).", "RPBE single point in our DFT code, with a search for lower electronic states, 2 runs (115 to 119 atoms): 32 to 54 s each on 16 vCPUs (AMD EPYC, Intel Xeon).", "HSE06-D3(BJ) single point in our DFT code, with a search for lower electronic states (119 atoms): 18 s on one H100.", "ωB97M-V single point in our DFT code, with a search for lower electronic states (119 atoms): 29 s on one H100.", "rev-vdW-DF2 single point of a molecule in our DFT code, with a search for lower electronic states, 2 runs (2 to 6 atoms): 17 to 23 s each on 8 vCPUs (AMD EPYC, Intel Xeon).", "RPBE single point of a molecule in our DFT code, with a search for lower electronic states, 2 runs (2 to 6 atoms): 12 to 14 s each on 8 vCPUs (AMD EPYC, Intel Xeon).", "HSE06-D3(BJ) single point of a molecule in our DFT code, with a search for lower electronic states, 2 runs (2 to 6 atoms): 13 to 21 s each on 8 vCPUs (AMD EPYC, Intel Xeon).", "ωB97M-V single point of a molecule in our DFT code, with a search for lower electronic states, 2 runs (2 to 6 atoms): 42 to 62 s each on 8 vCPUs (AMD EPYC, Intel Xeon).", "HSE06-D3(BJ) single point in our DFT code, with a search for lower electronic states (115 atoms): 16 s on one H200.", "ωB97M-V single point in our DFT code, with a search for lower electronic states (115 atoms): 24 s on one H200.", "rev-vdW-DF2 single points on 4 structures in our DFT code, with a search for lower electronic states (121 atoms): 576 s on 16 vCPUs (Intel Xeon).", "RPBE single points on 4 structures in our DFT code, with a search for lower electronic states (121 atoms): 199 s on 16 vCPUs (Intel Xeon).", "HSE06-D3(BJ) single points on 4 structures in our DFT code, with a search for lower electronic states (121 atoms): 114 s on one H100.", "ωB97M-V single points on 4 structures in our DFT code, with a search for lower electronic states (121 atoms): 113 s on one H100.", "r²SCAN+rVV10 force constants by finite differences in our DFT code, 5 runs (115 to 121 atoms): 363 to 1,292 s each on 16 vCPUs (AMD EPYC, Intel Xeon).", "r²SCAN+rVV10 force constants by finite differences in our DFT code, 2 runs (2 to 6 atoms): 55 to 100 s each on 8 vCPUs (AMD EPYC, Intel Xeon).", "single points of a molecule or a capped cluster in HSE06-D3(BJ), ωB97M-V, r²SCAN+rVV10, in a triple-zeta basis, in our DFT code, 7 runs (2 to 18 atoms): 4 to 23 s each on 8 vCPUs (Intel Xeon).", "CCSD(T) of a molecule or a capped cluster in a triple-zeta basis, with MP2 in a quadruple-zeta one, in our DFT code, 3 runs (2 to 12 atoms): 4 to 60 s each on 8 vCPUs (AMD EPYC, Intel Xeon).", "CCSD(T) of a molecule or a capped cluster in a triple-zeta basis, with MP2 in a quadruple-zeta one, in our DFT code, 4 runs (16 to 18 atoms): 35 to 165 s each on 16 vCPUs (AMD EPYC, Intel Xeon)."]}